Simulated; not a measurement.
{"formula": "FrCm(SeO4)2", "space_group": "P-3", "property": "relaxed structure and formation energy", "method": {"name": "r²SCAN", "program": "dft", "known_error": "On compounds of Pa to Cm in our tests, with or without rVV10, it missed over 50 measured formation enthalpies by 0.07 to 0.08 eV per atom and 147 volumes by 2.2% on average."}, "notes": ["DFT took every step of the relaxation. No distortion of lower symmetry was looked for, except any that an order of spins or orbitals brings, so the crystal may be unstable against one.", "The values with spin–orbit coupling rest on a further run, with no atom moved and the spins started along c. All the others leave it out. With Pa to Cm we haven't tested the coupling's effect on the formation energy against measurement, and it can differ much between functionals and between programs.", "The hull is built from a list of measured and predicted phases of these elements, in the same method. Most of those were relaxed by a learned potential and then loosely by DFT, which in a few left the potential's cell as it was.", "The density takes Cm's mass number as 247.", "A label such as O1 counts that element's sites, in the structure's order.", "Our list of phases has no other structure of this formula, so none was compared.", "Nearly all the compounds of Cm and Fr from which the hull is built are copies of like elements' compounds, so a missing competing phase is likelier than usual.", "Francium and curium have no stable isotopes, so this crystal is radioactive.", "Its gap is called direct or indirect in the zone of the magnetic cell, which is twice as large as the crystal's primitive cell and folds its bands.", "The gap in r²SCAN is typically 20 to 30% too narrow, by our tests.", "With spin–orbit coupling a gap in r²SCAN is usually too narrow, so it needn't be nearer the real one than the gap without.", "r²SCAN can choose the wrong magnetic order, or give one to a crystal that really has none."], "values": {"formation_energy_eV_per_atom": -1.612, "energy_above_hull_meV_per_atom": 0, "band_gap_eV": 3.96, "gap_is_direct": false, "least_direct_gap_eV": 3.97, "density_g_per_cm3": 5.11, "volume_Å3_per_atom": 20.47, "magnetic_order": "antiferromagnetic", "kind_of_order_is_decided_in_this_method": true, "net_moment_μB_per_formula_unit": 0.0, "formation_energy_with_spin_orbit_eV_per_atom": -1.603, "band_gap_with_spin_orbit_eV": 3.43, "dimensions_of_bonding": 3, "is_polar": false, "nearest_neighbours_Å": {"Se–O": 1.62, "Cm–O": 2.33, "Fr–O": 3.35}, "neighbours": {"Fr": "12 O (6 at 3.35 and 6 at 3.67 Å)", "Cm": "6 O at 2.33 Å [CmO₆ octahedron, angles 86 to 94°]", "Se": "4 O (1 at 1.62 and 3 at 1.65 Å) [SeO₄ tetrahedron]", "O1": "1 Se at 1.62 Å and 3 Fr at 3.35 Å", "O2": "1 Se at 1.65 Å, 1 Cm at 2.33 Å and 1 Fr at 3.67 Å"}, "lowest_mixture_of_other_formulas": [{"formula": "Cm2(SeO4)3", "space_group": "R-3c", "share_of_atoms": 0.708, "formation_energy_eV_per_atom": -1.615, "structure_is_by_analogy": true}, {"formula": "Fr2SeO4", "space_group": "Pnma", "share_of_atoms": 0.292, "formation_energy_eV_per_atom": -1.511, "structure_is_by_analogy": true}], "energy_above_that_mixture_meV_per_atom": -28}, "structure": {"cell": {"a": 5.55, "c": 9.208}, "sites": [["Fr", "1a", 0, 0, 0], ["Cm", "1b", 0, 0, 0.5], ["Se", "2d", "1/3", "2/3", 0.281], ["O", "2d", "1/3", "2/3", 0.1054], ["O", "6g", 0.0841, 0.3656, 0.3444]], "relaxed_in": "r²SCAN", "before_relaxation": {"source": "a guess, made by putting other elements into another crystal's structure, with its cell estimated from like compounds, by learned potentials and a fit to DFT's volumes", "space_group": "P-3", "cell": {"a": 5.628, "c": 9.171}, "sites": [["Fr", "1a", 0, 0, 0], ["Cm", "1b", 0, 0, 0.5], ["Se", "2d", "1/3", "2/3", 0.2803], ["O", "2d", "1/3", "2/3", 0.1012], ["O", "6g", 0.0943, 0.3602, 0.3442]]}}, "notes_on_the_results": {"notes": ["The lowest orders that were compared lie within 1 meV per magnetic atom of each other, so in this method the crystal would order only below about 10 K, if at all, unless other pairs of spins couple more strongly.", "Through its 6 O, Cm shares corners with 6 Se. Through its 4 O, Se shares corners with 3 Cm. That count leaves out Fr.", "The formation energy is relative to bcc Fr (a calculated form, as the solid has never been made), antiferromagnetic distorted double hcp Cm, trigonal Se and O₂ molecules.", "The relaxed crystal is itself among the listed phases, one built by analogy with a form of CsSmSe₂O₈."]}, "run_times": {"relaxation_and_ground_state": ["r²SCAN single point, 3 runs (12 atoms, spin-polarised): from 31 s (48 k-points, light settings) to 40 s (4×4×4 k-mesh, light settings) on 4 vCPUs (Intel Xeon), summing to 1.8 min.", "r²SCAN single point, 6 runs (spin-polarised): from 7 s (24 atoms, 32 k-points, light settings) to 33 s (24 atoms, 96 k-points) on 16 vCPUs, summing to 2.3 min.", "r²SCAN relaxation (12 atoms, 48 k-points, spin-polarised, 9 steps): 29 s on 16 vCPUs (AMD EPYC).", "r²SCAN single point with band energies, 3 runs (24 atoms, spin-polarised): from 15 s (12 k-points, bands at 14 k-points) to 63 s (96 k-points, bands at 106 k-points) on 16 vCPUs (AMD EPYC), summing to 2.0 min.", "r²SCAN+SOC single point with band energies, 2 runs (24 atoms, 12 k-points): 4.5 min (bands at 14 k-points) and 27 min (with a search for the band edges over many further k-points) on 16 vCPUs.", "Together these used 9.8 vCPU-hours."]}}